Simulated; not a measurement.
{"material": "ZnO: its faces' surface energies, its particles' shapes, and the sizes at which its phases cross", "method": "Worked out from our plane-wave PAW calculations of free films in VASP 6.6.1, whose r²SCAN+rVV10 structures were searched with the learned potential PET-MAD. The other functionals are single points on those. One-shot HSE06 is HSE06's energy and levels on r²SCAN+rVV10's orbitals, without self-consistency. A face's surface energy is the mean of its film's two sides, from the thickest film over 1.15 nm that kept its phase, and the lowest of its endings and cells, of which a larger bare one has to gain 0.025 J/m². A polar face counts only with ions that cancel most of its bound charge. A film's energy is its crystal's plus twice its lowest face's, and a particle's is its crystal's plus that of its Wulff shape over the listed faces alone. Phases are compared at equal numbers of cations, and a size is the thickness, or the diameter of a sphere, at the wurtzite (P6₃mc) phase's density. This leaves out edges, surface stress, vibrations, strain, substrates and grain boundaries, and is only rough under about 2 nm. Water's chemical potential is counted from a free molecule's energy at 0 K, and is more negative when it's hotter or drier. 53 of the 53 planned films had ended, and a face isn't listed if all its films left their phase or lost their gap, or if it's polar and none has such ions. A film that is held by symmetry leaves its phase when let go. A method that lacks any face gives no crossing.", "known_errors": ["r²SCAN+rVV10's bare surface energies, as means over Wulff shapes, against 17 measured on oxides, nearly all by calorimetry on powders: 28% off on average (our mark is 25%), and 7 are too large in size; the changes between them are 79% off (mark 50%), and 37 of 49 go the right way. This missed our marks. The measurements disagree too: monoclinic ZrO2 has 3.45 J/m² by its heat of solution (Radha et al., 2009), and 1.93 by that of adsorbing water (Drazin and Castro, 2015).", "r²SCAN+rVV10's shifts of the outer atoms, against 18 from diffraction on TiO2, Al2O3, MgO and ZnO: 64% off on average (our mark is 40%), and 12 are too large in size; 16 of 18 have the right sign. This missed our marks.", "r²SCAN+rVV10's adsorption energies of water, with no vibrations, against 10 heats measured on oxides' powders: 39% off on average (our mark is 25%), and 10 are too large in size; the changes between them are 59% off (mark 50%), and 26 of 33 go the right way. This missed our marks.", "r²SCAN+rVV10's adsorption energies of water and ammonia, with no vibrations, against 6 from thermal desorption off single faces of TiO2 and MgO: 24% off on average (our mark is 25%), and 5 are too large in size; the changes between them are 40% off (mark 50%), and 6 of 6 go the right way. This met our marks.", "r²SCAN+rVV10's surface energies with water, against 7 measured on powders: 62% off on average (our mark is 25%), and 0 are too large in size; the changes between them are 92% off (mark 50%), and 13 of 17 go the right way. This missed our marks.", "r²SCAN+rVV10's crossing sizes for bare spheres, from each phase's mean surface energy and with no allowance for its own shape or density, against the 3 under which HfO2 and ZrO2 are found tetragonal and TiO2 as anatase: HfO2 0.5 nm against 3.7 nm; ZrO2 has the same phase lower at every size, against 24 nm; TiO2 has the same phase lower at every size, against 13 nm (our mark is twofold). This missed our marks.", "A search with twice the effort, from another seed, found a lower form, by over 0.02 J/m², in 0 of 40 bare films that keep their phase. The largest gain was 0.00 J/m², or 0% of their mean surface energy.", "The records give the forms so found, but a film with no such start may have missed as much.", "In PBEsol, Quantum ESPRESSO's energies for each area differ from VASP's by 1.1% on average, in 82 of our bare films.", "On average over the 27 of our bare ZnO films that had both, one-shot HSE06 differs from self-consistent HSE06 by 0.4% in the energy for each area, +0.32 eV (+5.0%) in the ionisation energy and +0.09 eV (+3.4%) in the gap.", "A search with twice the effort, from another seed, found a lower form, by over 0.02 J/m², in 3 of 34 films with an ending or moved ions that keep their phase. The largest gain was 0.09 J/m², or 8% of their mean surface energy.", "The records give the forms so found, but a film with no such start may have missed as much."], "crystals": {"wurtzite (P6₃mc)": {"energy_over_wurtzite (P6₃mc)_meV_per_cation": {"r²SCAN+rVV10": 0.0, "r²SCAN": 0.0, "PBEsol": 0.0, "LDA": 0.0, "one-shot HSE06": 0.0}, "r²SCAN+rVV10_volume_per_cation_A3": 23.5}, "layered hexagonal (P6₃/mmc)": {"energy_over_wurtzite (P6₃mc)_meV_per_cation": {"r²SCAN+rVV10": 106.9, "r²SCAN": 118.4, "PBEsol": 122.7, "LDA": 123.7, "one-shot HSE06": 130.2}, "r²SCAN+rVV10_volume_per_cation_A3": 22.49}, "body-centred tetragonal (P4₂/mnm)": {"energy_over_wurtzite (P6₃mc)_meV_per_cation": {"r²SCAN+rVV10": 76.7, "r²SCAN": 65.5, "PBEsol": 61.9, "LDA": 73.0, "one-shot HSE06": 50.7}, "r²SCAN+rVV10_volume_per_cation_A3": 24.54}, "zinc blende (F-43m)": {"energy_over_wurtzite (P6₃mc)_meV_per_cation": {"r²SCAN+rVV10": 17.1, "r²SCAN": 17.6, "PBEsol": 13.9, "LDA": 13.2, "one-shot HSE06": 22.6}, "r²SCAN+rVV10_volume_per_cation_A3": 23.48}, "rock salt (Fm-3m)": {"energy_over_wurtzite (P6₃mc)_meV_per_cation": {"r²SCAN+rVV10": 148.0, "r²SCAN": 203.3, "PBEsol": 226.5, "LDA": 216.6, "one-shot HSE06": 256.7}, "r²SCAN+rVV10_volume_per_cation_A3": 19.32}}, "bare": {"r²SCAN+rVV10_faces": {"wurtzite (P6₃mc)": {"(10-10)": {"J_per_m2": 1.29, "layers": 8}, "(11-20)": {"J_per_m2": 1.35, "layers": 14}}, "layered hexagonal (P6₃/mmc)": {"(0001)": {"J_per_m2": 0.73, "layers": 10}}, "body-centred tetragonal (P4₂/mnm)": {"(100)": {"J_per_m2": 0.92, "layers": 8}}, "zinc blende (F-43m)": {"(110)": {"J_per_m2": 1.34, "layers": 14, "percent_of_the_particle's_area": 100}}, "rock salt (Fm-3m)": {"(100)": {"J_per_m2": 1.08, "layers": 12, "percent_of_the_particle's_area": 100}, "(110)": {"J_per_m2": 2.02, "layers": 16, "percent_of_the_particle's_area": 0}}}, "against_the_wurtzite (P6₃mc)_phase": {"layered hexagonal (P6₃/mmc)": {"films": {"r²SCAN+rVV10": "lower under 1.5 nm", "r²SCAN": "lower under 1.4 nm", "PBEsol": "lower under 1.3 nm", "LDA": "lower under 1.2 nm", "one-shot HSE06": "lower under 1.4 nm"}}, "body-centred tetragonal (P4₂/mnm)": {"films": {"r²SCAN+rVV10": "lower under 1.4 nm", "r²SCAN": "lower under 1.6 nm", "PBEsol": "lower under 1.5 nm", "LDA": "lower under 1.4 nm", "one-shot HSE06": "lower under 2 nm"}}, "zinc blende (F-43m)": {"films": {"r²SCAN+rVV10": "lower at no size", "r²SCAN": "lower at no size", "PBEsol": "lower at no size", "LDA": "lower at no size", "one-shot HSE06": "lower at no size"}}, "rock salt (Fm-3m)": {"films": {"r²SCAN+rVV10": "lower at no size over 0.5 nm", "r²SCAN": "lower at no size over 0.5 nm", "PBEsol": "lower at no size over 0.5 nm", "LDA": "lower at no size over 0.5 nm", "one-shot HSE06": "lower at no size over 0.5 nm"}}}}, "with water at a chemical potential of −1.5 eV": {"r²SCAN+rVV10_faces": {"wurtzite (P6₃mc)": {"(10-10)": {"J_per_m2": 1.22, "layers": 6, "H2O_per_nm2": 6.0, "percent_of_the_particle's_area": 57, "cell": "2×1", "grooved_or_stepped": true}, "(0001)": {"J_per_m2": 1.28, "layers": 10, "H2O_per_nm2": 2.8, "percent_of_the_particle's_area": 33, "cell": "2×2", "with": "OH⁻ added on the polarisation's positive face and H⁺ added on its negative one"}, "(11-20)": {"J_per_m2": 1.35, "layers": 14, "H2O_per_nm2": 0.0, "percent_of_the_particle's_area": 10}}, "body-centred tetragonal (P4₂/mnm)": {"(100)": {"J_per_m2": 0.92, "layers": 8, "H2O_per_nm2": 0.0}}, "zinc blende (F-43m)": {"(110)": {"J_per_m2": 1.34, "layers": 14, "H2O_per_nm2": 0.0, "percent_of_the_particle's_area": 100}}, "rock salt (Fm-3m)": {"(100)": {"J_per_m2": 1.08, "layers": 12, "H2O_per_nm2": 0.0, "percent_of_the_particle's_area": 100}, "(110)": {"J_per_m2": 1.54, "layers": 10, "H2O_per_nm2": 5.8, "percent_of_the_particle's_area": 0, "cell": "2×2"}}}, "against_the_wurtzite (P6₃mc)_phase": {"body-centred tetragonal (P4₂/mnm)": {"films": {"r²SCAN+rVV10": "lower under 1.1 nm", "r²SCAN": "lower under 1.6 nm", "PBEsol": "lower under 1.5 nm", "LDA": "lower under 0.93 nm", "one-shot HSE06": "lower under 2 nm"}}, "zinc blende (F-43m)": {"films": {"r²SCAN+rVV10": "lower at no size", "r²SCAN": "lower at no size", "PBEsol": "lower at no size", "LDA": "lower at no size", "one-shot HSE06": "lower at no size"}, "particles": {"r²SCAN+rVV10": "lower at no size", "r²SCAN": "lower under 2.2 nm", "PBEsol": "lower under 4.6 nm", "LDA": "lower at no size", "one-shot HSE06": "lower under 3.1 nm"}}, "rock salt (Fm-3m)": {"films": {"r²SCAN+rVV10": "lower at no size over 0.5 nm", "r²SCAN": "lower at no size over 0.5 nm", "PBEsol": "lower at no size over 0.5 nm", "LDA": "lower at no size over 0.5 nm", "one-shot HSE06": "lower at no size over 0.5 nm"}, "particles": {"r²SCAN+rVV10": "lower under 1.7 nm", "r²SCAN": "lower under 1.8 nm", "PBEsol": "lower under 1.6 nm", "LDA": "lower under 0.89 nm", "one-shot HSE06": "lower under 1.7 nm"}}}}, "with water at a chemical potential of −1.0 eV": {"r²SCAN+rVV10_faces": {"wurtzite (P6₃mc)": {"(10-10)": {"J_per_m2": 0.74, "layers": 6, "H2O_per_nm2": 6.0, "percent_of_the_particle's_area": 74, "cell": "2×1", "grooved_or_stepped": true}, "(0001)": {"J_per_m2": 1.06, "layers": 10, "H2O_per_nm2": 2.8, "percent_of_the_particle's_area": 26, "cell": "2×2", "with": "OH⁻ added on the polarisation's positive face and H⁺ added on its negative one"}, "(11-20)": {"J_per_m2": 0.91, "layers": 10, "H2O_per_nm2": 6.9, "percent_of_the_particle's_area": 0}}, "body-centred tetragonal (P4₂/mnm)": {"(100)": {"J_per_m2": 0.68, "layers": 6, "H2O_per_nm2": 5.6, "cell": "2×1", "grooved_or_stepped": true}}, "zinc blende (F-43m)": {"(110)": {"J_per_m2": 0.94, "layers": 10, "H2O_per_nm2": 10.3, "percent_of_the_particle's_area": 100, "cell": "2×2"}}, "rock salt (Fm-3m)": {"(100)": {"J_per_m2": 1.08, "layers": 12, "H2O_per_nm2": 0.0, "percent_of_the_particle's_area": 25}, "(110)": {"J_per_m2": 1.07, "layers": 10, "H2O_per_nm2": 5.8, "percent_of_the_particle's_area": 75, "cell": "2×2"}}}, "against_the_wurtzite (P6₃mc)_phase": {"body-centred tetragonal (P4₂/mnm)": {"films": {"r²SCAN+rVV10": "lower at no size over 0.5 nm", "r²SCAN": "lower at no size over 0.5 nm", "PBEsol": "lower at no size over 0.5 nm", "LDA": "lower under 0.56 nm", "one-shot HSE06": "lower at no size over 0.5 nm"}}, "zinc blende (F-43m)": {"films": {"r²SCAN+rVV10": "lower at no size", "r²SCAN": "lower at no size", "PBEsol": "lower at no size", "LDA": "lower at no size", "one-shot HSE06": "lower at no size"}, "particles": {"r²SCAN+rVV10": "lower at no size", "r²SCAN": "lower at no size", "PBEsol": "lower at no size", "LDA": "lower under 1.7 nm", "one-shot HSE06": "lower at no size"}}, "rock salt (Fm-3m)": {"films": {"r²SCAN+rVV10": "lower at no size", "r²SCAN": "lower at no size", "PBEsol": "lower at no size", "LDA": "lower at no size", "one-shot HSE06": "lower at no size over 0.5 nm"}, "particles": {"r²SCAN+rVV10": "lower at no size", "r²SCAN": "lower at no size over 0.5 nm", "PBEsol": "lower at no size over 0.5 nm", "LDA": "lower at no size over 0.5 nm", "one-shot HSE06": "lower under 0.52 nm"}}}}}